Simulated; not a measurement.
{"formula": "BaMo3O10", "space_group": "P2_1/c", "property": "barrier to an ion's migration", "of": {"ion": "Ba", "charge": 2, "mechanism": "vacancy", "path": "the easiest that leads in all three directions"}, "method": {"name": "r²SCAN in a supercell, on paths from nudged elastic bands in the learned potential PET-MAD", "program": "The DFT code, with UPET 0.3.1 and ASE 3.30 for the paths", "known_error": "For doubly charged ions in crystals without moments we have compared only four barriers with measurements, which plain r²SCAN missed by 0.1 to 0.3 eV, three of them too low; the highest of those barriers is about 2.7 eV."}, "notes": ["The barrier is the least energy, above the lowest form of one isolated vacancy, at which the hops that were found join into one network in three directions. The energy to make the vacancy, its binding to other defects, and zero-point motion are left out.", "The supercell has 112 atoms and repeats every 10.4 Å, with the crystal's lattice held. The vacancy is made by removing Ba²⁺, against a uniform background charge, so no polaron goes with it.", "The potential's own figures come from structures that the learned potential PET-MAD relaxed and DFT didn't. The potential was trained on r²SCAN, and has no notion of charge.", "The search follows a limited number of forms and hops, and can miss a lower path.", "Fixed settings of the search for hops, unless a run says otherwise: BFGS relaxes the defect's forms to 0.015 eV/Å or for 150 steps, whichever comes first. Each hop is first relaxed halfway along, in up to 5 of the roomiest ways past the atoms in between. Only hops that may bear on a barrier, and a few more, get a band, by one of those ways. Another way gets one only if its middle lies below that band's top, so a lower way can be missed. A band starts with 5 to 9 images between its ends, and has springs of 1 eV/Å² and the improved tangent. FIRE moves it to 0.3 eV/Å or for 25 steps, and then, with its top image climbing and looser limits for the others, to 0.04 eV/Å or for 80 steps. A band that passes a resting place is split there. A top image that hasn't settled is then moved on its own, by BFGS. A hop is given up if its ends relax to other places, if over 0.12 eV/Å is left on its top image, or if an atom jumps over 2.2 Å between images. In a larger cell BFGS relaxes each form and saddle to 0.01 eV/Å or for 110 steps, with a saddle kept from moving along its unstable mode, or along its band if none is found. It counts as lost there if its fastest atom's distance to one of its 4 nearest neighbours changes by over 0.3 Å. Any band still running 120 minutes into the search is stopped, and so is any relaxation at 180 minutes.", "Fixed settings of the denser bands in PET-MAD: up to 12 hops that still have no saddle, and may decide the easiest path or the barrier that was asked for, get such bands from two starts, and keep the lower. Those have 7 to 35 images between their ends, whatever number the run has set, and springs of 5 eV/Å². FIRE moves them whole for up to 250 steps, and only then do their top images climb, by BFGS. They are given up 220 minutes into the search, and in this potential the search's other two limits on time are 180 minutes longer than usual.", "Fixed settings of DFT's correction of a hop: it takes up to 10 quasi-Newton steps, which start from the potential's force constants and move no atom over 0.2 Å. They end once the next is predicted to change the energy by under 0.02 eV, or 0.06 after the last that is allowed, and that change is added. A saddle whose first forces reach 0.15 eV/Å (rms) is also tested by a step off it, if any step is left.", "The remaining notes are on the crystal's structure and ground state.", "The gap in r²SCAN is typically 20 to 30% too narrow, by our tests."], "caution": "Some of these results are doubtful; see the notes after them.", "values": {"barrier_in_all_three_directions_eV": 3.66, "hops_calculated_in_DFT": [{"between": "the plain vacancy and the plain vacancy", "length_Å": 6.41, "saddle_above_the_lowest_form_eV": 3.19}, {"between": "the plain vacancy and the plain vacancy", "length_Å": 6.98, "saddle_above_the_lowest_form_eV": 3.66}], "neighbours_of_the_moving_ion": {"at_the_limiting_saddle": "5 O at 2.48 to 2.83 Å, 4 more O at 2.91 to 3.11 Å and 4 Mo at 3.20 to 3.70 Å", "nearest_other_atom_there": "O at 3.23 Å", "nearest_O_when_it_is_on_its_lattice_site": "8 at 2.66 to 2.98 Å"}, "by_the_learned_potential_alone": {"barrier_in_all_three_directions_without_size_correction_eV": 3.67, "energies_along_the_limiting_hop_without_size_correction_eV": [0.0, 0.49, 1.42, 2.73, 3.44, 3.66, 3.67, 3.02, 1.77, 0.51, 0.01], "limiting_hop_bows_by_Å": 0.4}}, "structure": {"cell": {"a": 7.063, "b": 7.571, "c": 15.136, "beta": 106.34}, "sites": [["Ba", "4e", 0.1779, 0.1276, 0.3165], ["Mo", "4e", 0.2817, 0.1371, 0.6002], ["Mo", "4e", 0.3296, 0.6474, 0.6348], ["Mo", "4e", 0.3479, 0.6276, 0.4148], ["O", "4e", 0.1068, 0.1468, 0.6607], ["O", "4e", 0.111, 0.6113, 0.6617], ["O", "4e", 0.1464, 0.1297, 0.4877], ["O", "4e", 0.189, 0.6153, 0.3066], ["O", "4e", 0.1961, 0.636, 0.4909], ["O", "4e", 0.3439, 0.6127, 0.1195], ["O", "4e", 0.3663, 0.1205, 0.1149], ["O", "4e", 0.4318, 0.1128, 0.929], ["O", "4e", 0.4332, 0.6394, 0.9157], ["O", "4e", 0.4953, 0.135, 0.7577]], "relaxed_in": "r²SCAN", "starting_structure": "a calculated one from the Materials Project"}, "ground_state": {"method": "r²SCAN", "program": "dft", "energy_above_hull_meV_per_atom": 6, "magnetic_order": "none"}, "notes_on_the_results": {"notes": ["As the potential relaxes it in this supercell, without DFT, the vacancy is lowest on a single site. It is as low on a single site. In r²SCAN, the plain vacancy is the lowest, and the plain vacancy is as low.", "The path also needs 2 other kinds of hop, with lower saddles, which this calculation left to the potential.", "The barrier isn't corrected for the strain between the defect and its periodic copies, which is often worth 0.1 eV. The potential's correction, from a cell of 224 atoms (14.1 Å), wasn't applied, since not every form and saddle could be followed into that cell. By a sum over point charges, the charge's interaction with its copies makes the barrier too high by about 0.7 eV divided by the static permittivity, which wasn't calculated.", "On the potential's vacancy and saddle, r²SCAN found forces of 0.14 eV/Å (rms). Relaxing them in r²SCAN moved atoms by up to 0.08 Å. That took 1 step for the vacancy and 1 step for the saddle.", "Of 12 candidate hops, the potential has a finished band for 8. The search dropped 4 of the 12 beforehand, for lying over about 5 eV halfway or for sliding to another resting place. With no correction for the cell's size, it has the limiting hop's top at 3.67 eV. The lowest hops that this calculation left to the potential are one from the plain vacancy to the plain vacancy, of 4.67 Å, with its top at 2.15 eV; another from the plain vacancy to the plain vacancy, of 4.67 Å, at 2.15 eV; one from the plain vacancy to the plain vacancy, of 7.57 Å along b, at 4.54 eV by a path that bows 3.0 Å.", "The easiest path, which crosses the crystal along b, takes 2.09 eV with a size correction, by a calculation that rests partly on structures which only the potential relaxed.", "The potential's own barrier is rough, as any over 3 eV is, since a potential learns few cells that are so squeezed.", "In the supercell the potential has 2.15 eV for the saddle that limits its own easiest path, and on the same structures, with no atom moved, a second potential, PET-OMat, has 2.49 eV.", "The remaining notes are on the crystal's structure and ground state.", "The crystal's relaxation began in space group P2_1 with 56 atoms in the primitive cell, and ended within 0.03 Å of the higher symmetry of space group P2_1/c."]}, "run_times": {"this_property": ["The learned potential PET-MAD, relaxations and nudged elastic bands for a vacancy's hops, then single points of the smaller cell in PET-OMat (111 atoms, at least 8 paths, minima and saddles relaxed again with 223 atoms): 15 min on 16 vCPUs (Intel Xeon).", "The learned potential PET-MAD, finite-difference Hessian to precondition DFT's steps, 4 runs (111 atoms): 93 s to 1.7 min each on 4 vCPUs (Intel Xeon), summing to 6.4 min.", "r²SCAN single point, 11 runs (111 atoms, 1 k-point, charged cell): 61 to 82 s each on 4 vCPUs (Intel Xeon), summing to 13 min.", "Together these used 5.4 vCPU-hours."]}}